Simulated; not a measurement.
{"what": "Modifying a surface, as before an etch: O replaced by S, on bare monoclinic ZrO₂(-111)", "coverage": "2 exchanges in the cell, which is 1.5 per nm², or 2/3 for each (1×1) cell of the unreconstructed face", "series": "The coverage changes, through 1, 2, 4, 7, 9 and 14 in the cell.", "method": "Plane-wave PAW DFT in our DFT code, with a smooth cutoff centred on 570 eV, a Γ-centred 2×2 mesh, a dipole correction, and Gaussian smearing of 0.02 eV, extrapolated to zero. Slabs and gases were relaxed in r²SCAN+rVV10. RPBE, rev-vdW-DF2 and HSE06 are single points on the r²SCAN+rVV10 structures and lattice, and of those only rev-vdW-DF2 has dispersion. The cell keeps the untreated lattice, so a modified layer can be strained. Energies have no zero-point, thermal or spin–orbit terms, and none is a barrier. Each slab's energy had a search for lower electronic states, spin-polarised ones included (a lighter one in HSE06). Each gas is the lowest of a few shapes, in each functional's own lowest spin, which needn't be the measured ground state.", "starting_surface": "Zr₃₆O₇₂, over 133.1 Å². The slab was cut from the bulk crystal, with 3 trilayers, of which the lowest is held. Its back is bare and relaxed.", "search": "Basin hopping with short anneals, on the learned potentials PET-MAD-XS and PET-MAD-S (1.6), which have no spin, tried 6,204 structures, with the added atoms on the surface, in its bonds and beneath it. The lowest structures on like materials and at a lower coverage (repeated at other sites) were also tried here, first on a learned potential. The surface's own atoms could move, but none was added or lost beyond the exchange, which fixes only the net composition. A structure didn't count if a molecule had come off, if two like added atoms had bonded, if one lay among the held atoms, or if it stood over 6 Å above the starting top. DFT calculated 7 of them and relaxed 3, with PET-MAD-S choosing the optimiser's steps. The lowest in this cell needn't be the real surface's form, nor one that it can reach.", "known_errors": "This surface's values haven't been checked against measurements. On elemental metals, r²SCAN+rVV10 overbound 14 measured adatoms by a mean 12% of their bonds (0.41 eV), and RPBE erred by 5%. Against nine measured enthalpies of reactions among main-group gases, the bare electronic energies were off by a mean 2% (0.16 eV) in r²SCAN+rVV10, 8% in RPBE, 5% in rev-vdW-DF2 and 2% in HSE06. Against four of tungsten's fluorides, which also lack spin–orbit coupling, r²SCAN+rVV10 overbound by a mean 7% (0.9 eV). Removal energies haven't been checked against measurements, and aren't etch rates. They can jump by several eV between coverages, with how well the hole heals. Of about 1,600 whose remaining atoms another calculation also reached, a fifth were over 10% lower with the rest in its lowest known form. RPBE's removal energies can be far below the others'. In one test each on Si, TiN and HfO₂, relaxing the slabs in RPBE at its own volume raised them by 1, 5 and 19% (up to 0.65 eV), which closed under a fifth of that difference. A second search, twice as hard and from another seed, ended over 0.05 eV a cell above or below the first in 3 of 78 plain overlayers, and in 33 of 76 rebuilt layers. Those 33 differed by a median 3% of the mean reaction energy (0.04 eV), and four by over 10%. On the same structures and one k-point, VASP differed from our DFT code by a mean 0.7% in both 173 reaction energies (0.01 eV) and 100 removal energies (0.03 eV).", "lowest_structure_in_r²SCAN+rVV10": "The added atoms lie on the surface, and break none of its back bonds.", "reaction_energies_eV (negative is downhill)": [{"reaction": "O(surface) + H₂S(g) → S(surface) + H₂O(g)", "mean_from_the_starting_surface": {"r²SCAN+rVV10": -0.4, "RPBE": -0.22, "rev-vdW-DF2": -0.29, "HSE06": -0.47}, "methods_on_its_sign": "they agree", "mean_from_1_to_2_in_the_cell": {"r²SCAN+rVV10": -0.32, "RPBE": -0.16, "rev-vdW-DF2": -0.22, "HSE06": -0.39}}, {"reaction": "O(surface) + 1/2 S₂(g) → S(surface) + 1/2 O₂(g)", "mean_from_the_starting_surface": {"r²SCAN+rVV10": 1.27, "RPBE": 1.38, "rev-vdW-DF2": 1.37, "HSE06": 1.2}, "methods_on_its_sign": "they agree"}], "the_modified_layer": {"about": "All in r²SCAN+rVV10, as means over each group. For the surface's own atoms, two numbers are the values before and after the modification. Bonds are judged by distance. A back bond joins two of the starting surface's atoms, other than H and terminal groups, and counts as broken once it's 25% longer or another atom has gone into it. ICOHP (more negative for a stronger covalent bond, and not a bond energy) and the bond order ICOBI come from our DFT code's own, still provisional projection, and compare only between bonds of the same elements. Bader's charges are left out where their basins are in doubt. Löwdin's depend on the projection, and show only trends.", "added_atoms": [{"atoms": "2 S, bonded to 3 Zr", "height_over_those_Å": 1.42, "Bader_charge_e": -1.21, "Löwdin_charge_e": -0.58, "S–Zr": {"length_Å": 2.625, "range_Å": [2.54, 2.68], "ICOHP_eV": -3.44, "ICOBI": 0.64}}], "lowest_and_highest_added_atom_over_the_starting_top_Å": [0.27, 0.28], "mean_distance_to_the_nearest_like_added_atom_Å": {"S": 6.76}, "the_surface's_atoms": [{"atoms": "6 Zr, bonded to 1 S of the added atoms", "rise_Å": 0.02, "Bader_charge_e": [2.65, 2.59], "change_of_Löwdin_charge_e": -0.11, "back_bonds_an_atom": {"before": 6.0, "kept": 5.0, "lost_in_the_exchange": 1.0}, "kept_back_bonds": {"to": "O", "length_Å": [2.123, 2.109], "ICOHP_eV": [-4.44, -4.53], "ICOBI": [0.604, 0.609]}}], "broken_back_bonds_in_the_cell": 0}, "levels_eV": {"about": "The edges are the highest filled and lowest empty levels on the mesh, from the vacuum over the top face. The whole slab's are often states of its untreated back, so the upper half's take only levels with a third or more of their weight above about the starting slab's middle, and can jump by 1 eV or more as a level crosses that share. They are a thin slab's, which may be surface states, and aren't the bulk's ionisation energy or electron affinity.", "edges": {"r²SCAN+rVV10": {"before": {"whole_slab": [-6.85, -2.73], "upper_half": [-6.86, -2.73]}, "after": {"whole_slab": [-7.19, -3.28], "upper_half": [-7.19, -3.28]}}, "HSE06": {"before": {"whole_slab": [-7.54, -2.34], "upper_half": [-7.55, -2.34]}, "after": {"whole_slab": [-7.73, -2.9], "upper_half": [-7.73, -2.9]}}}, "rise_of_the_vacuum_level_over_the_held_atoms'_potential": {"r²SCAN+rVV10": 0.51, "RPBE": 0.5, "rev-vdW-DF2": 0.46, "HSE06": 0.52}}, "other_structures": {"others_that_r²SCAN+rVV10_relaxed_to_within_0.01_to_0.2_eV_a_cell": 0, "some_with_other_sites_or_bonds (which needn't be the next lowest)": [{"r²SCAN+rVV10_energy_above_this_one_eV_a_cell": 1.45, "added_atoms": "2 S bonded to 3 Zr. Broken bonds of the surface's own: 1. New ones: 2."}]}, "structure": {"about": "Relaxed in r²SCAN+rVV10, in Cartesian Å, and without its 63 deepest atoms.", "cell": [[11.97, 0.0, 0.0], [-4.981, 11.115, 0.0], [0.0, 0.0, 28.0]], "added": ["S 3.80 5.38 11.09", "S 9.46 1.69 11.08"], "others": ["O 1.01 10.06 10.79", "O 6.74 6.43 10.79", "O 0.41 2.78 10.78", "O 3.28 1.69 10.35", "O 3.99 9.15 10.34", "O -2.35 5.51 10.33", "O -1.75 9.09 10.28", "O 0.08 5.35 9.95", "Zr 5.18 7.33 9.93", "O 6.46 8.98 9.93", "Zr -1.17 3.68 9.92", "Zr -0.54 10.93 9.91", "O 5.72 1.52 9.88", "Zr 4.49 3.21 9.67", "Zr 5.21 10.66 9.67", "O 0.23 0.20 9.64", "Zr -1.18 7.07 9.63", "O 6.49 3.88 9.62", "O 0.85 7.64 9.52", "Zr 7.60 2.10 9.40", "Zr 1.95 5.82 9.40", "Zr 1.41 1.88 9.38", "Zr 2.11 9.28 9.37", "Zr 7.74 5.55 9.37", "Zr -3.60 9.51 9.35", "O 8.18 0.11 8.88", "O 2.52 3.82 8.88", "O -3.19 7.50 8.84", "O 8.93 3.59 8.69", "O 3.29 7.28 8.69", "O -2.38 11.03 8.63", "O 6.05 6.51 8.32", "O -0.27 2.85 8.32", "O 0.44 10.27 8.30", "O 5.24 10.34 7.67", "O -1.11 6.63 7.66", "O 4.55 2.91 7.66", "O 7.29 1.98 7.28", "O 1.64 5.68 7.28", "O -4.01 9.40 7.28", "O 2.46 9.30 7.10", "O 1.77 1.91 7.09", "O 8.10 5.59 7.08"]}, "run_times": ["r²SCAN+rVV10 relaxation of the starting surface in our DFT code, with other functionals' single points (108 atoms): 527 s on 16 vCPUs (AMD EPYC).", "r²SCAN+rVV10 relaxations of a gas in our DFT code, with other functionals' single points, 4 runs (2 to 3 atoms): 143 to 800 s each on 8 vCPUs (AMD EPYC).", "relaxations with the treatment undone, on the learned potential PET-MAD-S (1.6): 464 s on 16 vCPUs (Intel Xeon).", "HSE06 single points in our DFT code, from r²SCAN+rVV10's states (108 atoms): 49 s on one H200.", "basin hopping on the learned potentials PET-MAD-XS and PET-MAD-S (1.6), 2 runs (108 atoms): 1,198 to 1,317 s each on 16 vCPUs (Intel Xeon).", "r²SCAN+rVV10 relaxations of a coverage's candidates in our DFT code, with other functionals' single points (108 atoms): 4,179 s on 16 vCPUs (Intel Xeon).", "relaxations with a learned potential, and not DFT, 2 runs (108 atoms): 1 s each on one shared H100.", "HSE06 single points in our DFT code, from r²SCAN+rVV10's states (108 atoms): 49 s on one H100."]}